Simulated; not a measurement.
{"formula": "C5H5NIBr", "space_group": "P-1", "property": "relaxed structure and formation energy", "method": {"name": "r²SCAN+rVV10", "program": "dft", "known_error": "On molecular and organic crystals with hydrogen in our tests, none with a Hubbard U, it put 14 formation energies 0.1 eV per atom below their measured enthalpies, and made volumes 5% too small, on average. Its competing phases and elements may have used any of our builds. Put on one zero, their energies agreed within 0.13 meV per atom in nine of ten, but about one magnetic run in fifty ended in another state."}, "notes": ["The values with spin–orbit coupling rest on a further run, with no atom moved. All the others leave it out.", "The hull is built from a list of measured and predicted phases of these elements, in the same method. Most of those were relaxed by a learned potential and then loosely by DFT, which in a few left the potential's cell as it was.", "The formation energy leaves out zero-point energy, which matters with so much hydrogen, and in our tests those of compounds rich in N–H bonds lay 0.06 to 0.19 eV per atom below their measured enthalpies.", "The cohesive energy is relative to free atoms, and not to free molecules.", "An organic compound can lie far above the hull and still keep, since its bonds change only over high barriers.", "A label such as C1 counts that element's sites, in the structure's order.", "In a crystal of molecules, the gap in r²SCAN+rVV10 was typically 35 to 45% narrower than by G₀W₀ in our tests.", "With spin–orbit coupling a gap in r²SCAN+rVV10 is usually too narrow, so it needn't be nearer the real one than the gap without."], "values": {"formation_energy_eV_per_atom": -0.056, "energy_above_hull_meV_per_atom": 246, "cohesive_energy_eV_per_atom": 4.51, "band_gap_eV": 2.17, "gap_is_direct": false, "least_direct_gap_eV": 2.22, "density_g_per_cm3": 2.59, "volume_Å3_per_atom": 14.11, "magnetic_order": "none", "formation_energy_with_spin_orbit_eV_per_atom": -0.053, "band_gap_with_spin_orbit_eV": 1.94, "least_direct_gap_with_spin_orbit_eV": 1.98, "dimensions_of_bonding": 0, "is_polar": false, "nearest_neighbours_Å": {"H–N": 1.04, "C–H": 1.08, "C–C": 1.38, "C–Br": 1.88, "H–I": 2.48}, "neighbours": {"C1 and C3": "1 H at 1.08 Å and 2 C at 1.38 to 1.39 Å (C–C–C 118°)", "C2 and C5": "1 H at 1.08 Å, 1 N at 1.34 Å and 1 C at 1.38 Å (N–C–C 120°)", "C4": "2 C at 1.39 Å (121° apart) and 1 Br at 1.88 Å", "H1, H2, H3 and H4": "1 C at 1.08 Å", "H5": "1 N at 1.04 Å, facing 1 I at 2.48 Å (N–H···I 152°)", "N": "1 H at 1.04 Å and 2 C at 1.34 Å (C–N–C 123°)", "I": "1 H at 2.48 Å", "Br": "1 C at 1.88 Å"}, "lowest_mixture_of_other_formulas": [{"formula": "NH4Br", "space_group": "P-43m", "share_of_atoms": 0.462, "formation_energy_eV_per_atom": -0.6, "structure_is_from": "the Materials Project"}, {"formula": "C", "share_of_atoms": 0.365}, {"formula": "CH4", "space_group": "I-43m", "share_of_atoms": 0.096, "formation_energy_eV_per_atom": -0.258, "structure_is_from": "the Materials Project"}, {"formula": "I2", "share_of_atoms": 0.077}], "energy_above_that_mixture_meV_per_atom": 246}, "measured": ["Measured at 295 K: a = 4.981 Å, b = 8.507 Å, c = 9.453 Å, α = 80.18°, β = 79.48° and γ = 88.91° (Awwadi et al., The Journal of Physical Chemistry A, 2007; COD 1516647). The relaxed volume is 5.5% smaller. In the measured cell, the relaxed fractional coordinates put every atom but H within 0.16 Å of its measured place, and every H within 0.32 Å. A measured place of H is often rough, above all where it was found with X-rays, which hardly see H and put it too near the atom that it is bonded to.", "Measured: volume 14.92 Å³/atom (295 K, diffraction)."], "structure": {"cell": {"a": 4.911, "b": 8.37, "c": 9.323, "alpha": 77.47, "beta": 78.81, "gamma": 89.32}, "sites": [["C", "2i", 0.0077, 0.1279, 0.2335], ["C", "2i", 0.0143, 0.439, 0.2883], ["C", "2i", 0.134, 0.5907, 0.815], ["C", "2i", 0.1314, 0.7468, 0.8444], ["C", "2i", 0.1503, 0.165, 0.336], ["H", "2i", -0.0085, 0.9953, 0.785], ["H", "2i", 0.0277, 0.5577, 0.3155], ["H", "2i", 0.2475, 0.4923, 0.8704], ["H", "2i", 0.2679, 0.076, 0.4001], ["H", "2i", 0.2645, 0.338, 0.4372], ["N", "2i", 0.1548, 0.3181, 0.3577], ["I", "2i", 0.5055, 0.2404, 0.6495], ["Br", "2i", 0.3063, 0.7844, 0.9975]], "relaxed_in": "r²SCAN+rVV10", "before_relaxation": {"source": "a measured one from the Crystallography Open Database", "space_group": "P-1", "cell": {"a": 4.981, "b": 8.507, "c": 9.453, "alpha": 80.18, "beta": 79.48, "gamma": 88.91}, "sites": [["C", "2i", 0.002, 0.1261, 0.2277], ["C", "2i", 0.028, 0.424, 0.2947], ["C", "2i", 0.1139, 0.5982, 0.8103], ["C", "2i", 0.1282, 0.7495, 0.8448], ["C", "2i", 0.143, 0.1544, 0.3327], ["H", "2i", 0.0064, 0.976, 0.7944], ["H", "2i", 0.0349, 0.524, 0.3211], ["H", "2i", 0.2003, 0.513, 0.8585], ["H", "2i", 0.2284, 0.0716, 0.3845], ["H", "2i", 0.2505, 0.3204, 0.4216], ["N", "2i", 0.1544, 0.3027, 0.3589], ["I", "2i", 0.4993, 0.2453, 0.6464], ["Br", "2i", 0.307, 0.7778, 0.9967]]}}, "notes_on_the_results": {"notes": ["DFT reaches this structure both by itself and after a learned potential has taken the relaxation's first steps. No distortion of lower symmetry was looked for, except any that an order of spins or orbitals brings, so the crystal may be unstable against one.", "Its volume ends 5% smaller than in the measured structure from which it began. The calculation leaves out thermal and zero-point expansion.", "The strongest bonds, judged by their lengths, form separate C₅H₅NBr groups and single I atoms, and the shortest contact between those is H–I at 2.48 Å. Between atoms other than H it is N–I at 3.44 Å.", "The formation energy is relative to graphite, H₂ molecules, N₂ molecules, solid I₂ and solid Br₂.", "Another structure of this formula, a measured one (COD 1516643) in space group P2_1/c, made of separate C₅H₅NBr and I groups whose atoms are bonded differently, lies 7 meV per atom above the crystal.", "No moments survive from a start with parallel spins.", "The band gap is indirect, from the zone-boundary point k = (0, 0.5, 0) to the zone-boundary point k = (0, 0.5, 0.5). The least direct gap lies at the zone-boundary point k = (0, 0.5, 0.5). Here k is in the reciprocal axes of the conventional cell."]}, "run_times": {"relaxation_and_ground_state": ["The learned potential PET-MAD, first guess at the structure, which DFT may not use (26 atoms): 21 s on 4 vCPUs (AMD EPYC).", "r²SCAN+rVV10 single point, 2 runs (26 atoms, 24 k-points, spin-polarised): 9 s each on 16 vCPUs (AMD EPYC).", "r²SCAN+rVV10 single point (26 atoms, 16 k-points): 7 s on 4 vCPUs (AMD EPYC).", "r²SCAN+rVV10 relaxation, 5 runs (26 atoms): from 8 s (30 k-points, 2 steps) to 18 s (24 k-points, 12 steps) on 16 vCPUs (AMD EPYC), summing to 68 s.", "r²SCAN+rVV10 single point with band energies, 2 runs (26 atoms, 30 k-points): 7 s (bands at 14 k-points) and 10 s (bands at 108 k-points) on 16 vCPUs (AMD EPYC).", "r²SCAN+rVV10+SOC single point with band energies, 2 runs (26 atoms, 16 k-points): 13 s (bands at 14 k-points) and 14 s (with a search for the band edges over many further k-points) on 16 vCPUs (AMD EPYC).", "Together these used 37 vCPU-minutes."]}}